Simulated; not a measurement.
{"formula": "K3Fe(CN)6", "space_group": "P2_1/c", "property": "a calculation that gave no result", "of": {"calculation": "magnetocrystalline anisotropy", "settings": {"functional": "r2SCAN", "self-consistent": false}}, "method": {"name": "magnetocrystalline anisotropy, for the crystal as relaxed in r²SCAN", "program": "dft"}, "notes": ["The remaining notes are on the crystal's structure and ground state.", "r²SCAN can choose the wrong magnetic order, or give one to a crystal that really has none."], "caution": "The crystal's structure or ground state is in some doubt; see the notes after the results.", "structure": {"cell": {"a": 7.063, "b": 10.373, "c": 8.297, "beta": 106.69}, "sites": [["K", "2a", 0, 0, 0], ["K", "4e", 0.4982, 0.2307, 0.8791], ["Fe", "2c", 0, 0, 0.5], ["C", "4e", 0.1209, 0.1665, 0.5342], ["C", "4e", 0.1875, 0.5511, 0.2065], ["C", "4e", 0.185, 0.5578, 0.8858], ["N", "4e", 0.2006, 0.234, 0.0561], ["N", "4e", 0.2984, 0.5814, 0.3341], ["N", "4e", 0.2956, 0.5921, 0.8141]], "relaxed_in": "r²SCAN", "starting_structure": "a measured one from the Crystallography Open Database"}, "ground_state": {"method": "r²SCAN", "program": "dft", "energy_above_hull_meV_per_atom": 118, "magnetic_order": "ferromagnetic", "kind_of_order_is_decided_in_this_method": false}, "notes_on_the_results": {"notes": ["The anisotropy is not settled, since second variation comes out unstable, and self-consistent runs alone aren't made for an order of so low a symmetry. The finest k-mesh has 36 points, with a smearing of 0.05 eV. An unstable response may be the method's fault, or the calculated collinear order may be no minimum.", "The remaining notes are on the crystal's structure and ground state.", "The magnetic order is undecided, since the lowest states are too close to rank with confidence.", "Without a U, the gap in r²SCAN of a compound with moments on an open d shell can be several times too narrow."]}, "run_times": {"this_calculation": ["r²SCAN single point with force-theorem magnetic anisotropy, stopped by an error, 3 runs (32 atoms, 36 k-points, spin-polarised): 2.0 to 4.0 min each on 16 vCPUs (AMD EPYC), summing to 10 min.", "r²SCAN single point (32 atoms, 36 k-points, spin-polarised): 3.3 min on 16 vCPUs (AMD EPYC).", "pymatgen, Ewald sums of magnetic dipoles: 2 s on 4 vCPUs (AMD EPYC).", "Together these used 3.6 vCPU-hours."]}}